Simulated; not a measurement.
{"formula": "Na2WO4", "space_group": "Fd-3m", "property": "orbital make-up of the electronic states", "method": {"name": "r²SCAN, with Löwdin's projections of the states", "program": "our DFT code", "known_error": "In our tests on 61 crystals, our DFT code and VASP agreed within 0.05 eV on a centre and 1 point on a share nine times in ten, but another choice of orbitals often changes a share by 10 to 60% of itself, and typically moves a centre by 0.1 eV, or by 0.3 for an early metal's d and 0.7 for a metal's p."}, "notes": ["Our DFT code projects the states on free atoms' orbitals, made orthogonal by Löwdin's method, and our own script averages over energy, so counts and shares are approximate.", "A shell's centre is the mean energy of the middle 80% of its filled states, over all its element's atoms, and its marks are the means around their 10% and 90% points. Its count includes its share of the bonds, so a formally empty shell has one too.", "What a shell has below the lowest energy that is counted, as in the 2s bands of N, O and F, is left out, so its count can be short.", "Energies are from the valence-band top, and states are counted down to −12 eV. A shell may have gaps between its marks, so its centre is a mean and needn't be a level. Weight in a distant band can pull a mark far out, and the centre too.", "The shares of the highest filled and the lowest empty state are means over any states that are degenerate with them. Those within 0.3 eV can differ, since a flatter band nearby can outweigh that state.", "The rest of the states lies in shells that aren't named, such as most elements' outer s, or in no orbital, as between the atoms. Most metals' empty p shells aren't projected on, so their neighbours' counts and shares take in part of that weight.", "These states are calculated without spin–orbit coupling, which would split W 5d.", "The remaining notes are on the crystal's structure and ground state.", "In a wide-gap oxide of Ti, V, Nb, Ta, Mo or W, the gap in r²SCAN is typically 0 to 15% below the measured edge of absorption, by our tests."], "caution": "The crystal's structure or ground state is in some doubt; see the notes after the results.", "structure": {"origin_choice": 2, "cell": {"a": 9.089}, "sites": [["Na", "16c", 0, 0, 0], ["W", "8b", 0.375, 0.375, 0.375], ["O", "32e", 0.2617, 0.2617, 0.2617]], "relaxed_in": "r²SCAN", "starting_structure": "a measured one from the Crystallography Open Database"}, "values": {"filled_shells": {"W 5d": {"electrons_per_atom": 3.2, "centre_eV": -3.1, "lower_mark_eV": -3.6, "upper_mark_eV": -2.5}, "O 2p": {"electrons_per_atom": 4.9, "centre_eV": -1.5, "lower_mark_eV": -3.4, "upper_mark_eV": -0.2}}, "shares_within_0.3_eV_of_the_valence_band_top_percent": {"O 2p": 98, "the rest": 2}, "shares_within_0.3_eV_of_the_conduction_band_bottom_percent": {"W 5d": 59, "O 2p": 34, "the rest": 7}, "shares_of_the_highest_filled_state_percent": {"O 2p": 99, "the rest": 1}, "shares_of_the_lowest_empty_state_percent": {"W 5d": 59, "O 2p": 31, "the rest": 10}}, "ground_state": {"method": "r²SCAN", "program": "our DFT code", "energy_above_hull_meV_per_atom": 0, "magnetic_order": "none"}, "notes_on_the_results": {"notes": ["The remaining notes are on the crystal's structure and ground state.", "Learned potentials relaxed some other structures of this formula and put them higher, and DFT didn't calculate them, so one may still be lower."]}, "run_times": {"this_property": ["Our DFT code, r²SCAN single point with density of states (14 atoms, 5×5×5 k-mesh, 11×11×11 k-mesh for the density of states): 10 s on 16 vCPUs (AMD EPYC)."]}}